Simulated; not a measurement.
{"formula": "CuGaTe2", "space_group": "I-42d", "property": "point defect", "of": {"defect": "N on Te's site"}, "method": {"name": "HSE06 supercell at one k-point, with the atoms held where r²SCAN+rVV10 left them after a search in PBEsol, and corrected for its size", "program": "VASP 6.6.1, with our DFT code for the band gap and the permittivities, and pydefect 0.10.1 for the correction", "known_error": "Only two deep acceptors' levels were checked, which were 0.06 and 0.13 eV deeper than measured."}, "notes": ["Charges from +1 to −1 were calculated, in a supercell of 48 atoms whose images lie 11.2 Å apart. There, at one mean-value k-point, away from Γ, VASP relaxed six defect structures with PBEsol, and then, with r²SCAN+rVV10, the best at each charge that the defect held. A relaxation stops, often at its first step in the second functional, once it is predicted to gain under 4 meV more in the first or 8 meV in the second, and that gain is counted. One that runs out of steps may have up to 50 meV left. The size correction (after Kumagai and Oba) uses a static permittivity of 13.0 to 13.7 by axis.", "Only the nearest neighbours are listed, so longer bonds may be left out.", "A shallow level's depth isn't the hybrid's own, since the model takes its mass and permittivity from the study in r²SCAN.", "The remaining notes are on the crystal's structure and ground state.", "r²SCAN+rVV10 puts Cu's and Ag's filled d levels too high, so such a compound's gap is typically 0.6 to 1.1 eV too narrow, and can close.", "With spin–orbit coupling a gap in r²SCAN+rVV10 is usually too narrow, so it needn't be nearer the real one than the gap without."], "caution": "Some of these results are doubtful; see the notes after them.", "structure": {"cell": {"a": 5.998, "c": 11.964}, "sites": [["Cu", "4a", 0, 0, 0], ["Ga", "4b", 0, 0, 0.5], ["Te", "8d", 0.2383, 0.25, 0.125]], "relaxed_in": "r²SCAN+rVV10", "starting_structure": "a calculated one from the Materials Project"}, "values": {"host_band_gap_eV": 1.39, "stable_charges": [0, -1], "transition_levels": [{"charges": "0/-1", "above_valence_band_eV": 0.03, "below_conduction_band_eV": 1.37, "kind": "shallow acceptor"}]}, "ground_state": {"method": "r²SCAN+rVV10", "program": "our DFT code", "energy_above_hull_meV_per_atom": 0, "magnetic_order": "none"}, "notes_on_the_results": {"notes": ["VASP then ran HSE06 on two of the defect's structures and on the perfect cell, with the atoms held. Those are the states that were stable in r²SCAN or might become so, and the hybrid hasn't tested any other charge. The valence-band top is the perfect cell's highest level, moved by r²SCAN's step from its k-point to the true top, and the gap of 1.4 eV is HSE06's by our DFT code. These values leave out spin–orbit coupling, which narrows the ground state's gap by 0.19 eV.", "As the Fermi level rises through the gap, the defect's charge goes from 0 to −1. (0/−1) is shallow: no deeper state of its hole was found, and a hydrogen-like model with a calculated band mass of 0.34 free-electron masses binds it by roughly 0.026 eV. No positive state was found to be stable in the gap.", "Counting from the valence-band top, the study from r²SCAN+rVV10's energies, in the same gap, has (0/−1) shallow, about 0.026 eV from the valence-band top by a hydrogen-like model.", "At a charge of −1, it has 2 Ga at 1.95 Å and 2 Cu at 1.98 Å, where Te had 2 Cu at 2.55 Å and 2 Ga at 2.64 Å, and 2 Cu atoms have moved 0.7 Å towards the defect's site.", "In HSE06 some of the charge is in a band at a charge of 0, so that state is left out.", "At a charge of −1, HSE06 leaves a force of 0.8 eV/Å, net of any in the perfect cell, on an atom, so that state might gain up to some tenths of an eV by relaxing.", "These further numbers aren't settled. A state at a charge of 0 isn't counted, since some of the charge is in a band. If it is counted, then by HSE06's own states, at 0 and −1, (0/−1) lies 0.01 eV inside the valence band. The energy of so spread a hole depends on the cell. At its one k-point, the perfect crystal's highest filled level lies 0.17 eV below the valence-band top, and the hole gains up to 0.10 eV by exchange with itself.", "The remaining notes are on the crystal's structure and ground state.", "Learned potentials relaxed some other structures of this formula and put them higher, and DFT didn't calculate them, so one may still be lower."]}, "run_times": {"this_property": ["Our DFT code, r²SCAN single point, 2 runs (8 atoms): 7 s (75 k-points) and 12 s (200 k-points) on 4 vCPUs (AMD EPYC).", "Our DFT code, r²SCAN single point with band energies, 3 runs (8 atoms): from 9 s (147 k-points, bands at 3 k-points) to 21 s (147 k-points, bands at 70 k-points) on 4 vCPUs (AMD EPYC), summing to 39 s.", "Our DFT code, HSE06 single point with band energies (8 atoms, 75 k-points, bands at 2 k-points): 49 s on 16 vCPUs (AMD EPYC).", "Our DFT code, r²SCAN DFPT Γ-point phonons, permittivity and Born charges with their ground state (8 atoms, 147 k-points, further k-points of its own for the field's response): 54 s on 16 vCPUs (AMD EPYC).", "pydefect, finite-size charge corrections, 6 runs: 2 to 3 s each on 4 vCPUs, summing to 17 s.", "Its runs, timed or not, include those on the perfect crystal, and the semilocal search for the defect's structures."]}}